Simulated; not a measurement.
{"formula": "TaW3", "space_group": "P4/mmm", "property": "vacancy", "of": {"defect": "Ta vacancy", "charge": 0}, "method": {"name": "r²SCAN supercell, relaxed in a fixed cell", "program": "dft", "known_error": "In 25 pure metals the vacancy's energy was 0.3 eV from the measured one on average and up to 1.1 eV off; no alloy or metallic compound was checked, and of magnetic compounds only two oxides, whose O vacancies were 0.3 and 0.9 eV too high."}, "notes": ["It is in a supercell of 48 atoms that repeats every 9.6 Å.", "In the compound the chemical potential of Ta is at most its element's, and wherever it is lower, the vacancy costs less by as much.", "The values leave out spin–orbit coupling."], "structure": {"cell": {"a": 4.518, "c": 3.197}, "sites": [["Ta", "1a", 0, 0, 0], ["W", "1c", 0.5, 0.5, 0], ["W", "2e", 0, 0.5, 0.5]], "relaxed_in": "r²SCAN", "starting_structure": "a calculated one from the Alexandria database"}, "values": {"formation_energy_with_its_atom_put_in_its_element_eV": 5.08, "the_same_with_no_atom_moved_eV": 5.32, "element_as": "bcc Ta (space group Im-3m)", "change_of_net_moment_muB": 0.0}, "ground_state": {"method": "r²SCAN", "program": "dft", "energy_above_hull_meV_per_atom": 8, "magnetic_order": "none"}, "notes_on_the_results": {"notes": ["Relaxing moves the nearest atoms: 12 W by 0.04 Å inwards on average; 2 Ta by under 0.01 Å.", "A learned potential (PET-OMat) gave DFT its first guess, and found no other low minimum by pushing the atoms around this vacancy."]}, "run_times": {"this_property": ["The learned potential PET-OMat, relaxations of a supercell with a vacancy (47 atoms, 1 defect position): 22 s on 16 vCPUs (AMD EPYC).", "r²SCAN relaxation in a fixed cell, 2 runs (3×3×3 k-mesh): 19 s (48 atoms, 4 steps) and 61 s (47 atoms, 5 steps) on 16 vCPUs.", "r²SCAN single point, 5 runs: from 12 s (4 atoms, 2,160 k-points) to 2.6 min (47 atoms, 180 k-points) on 16 vCPUs, summing to 6.3 min.", "r²SCAN single point (4 atoms, 324 k-points): 15 s on 4 vCPUs (Intel Xeon).", "Together these used 2.2 vCPU-hours.", "Its runs, timed or not, include those on the perfect crystal, but not any shared ones behind its element's energy."]}}